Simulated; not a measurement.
{"material": "amorphous Ge₂₉Se₇₁", "nominal_atomic_percent": {"Ge": 29.0, "Se": 71.0}, "how_its_cells_were_made": "A learned potential (a NEP) cooled 6 melts of about 100 atoms (starting temperature 1200 K) at 0.7 K/ps, under 0.3 GPa, and another, PET-MAD, annealed them. VASP, in r²SCAN+rVV10 without spin, then relaxed each glass's atoms and volume at 0 K. The melts were cooled under a load, which was chosen to bring six trial glasses near their measured densities. So fast a quench leaves more disorder than a real glass has, and the composition may really crystallise or unmix.", "cell": "Number 6 of 6. One cell's values scatter about the glass's.", "atoms_in_the_cell": {"Ge": 29, "Se": 71}, "structure": {"method": "A learned potential's quench, last relaxed in r²SCAN+rVV10 by our DFT code.", "cubic_cell_side_angstrom": 14.591, "positions_angstrom": {"Ge": [[8.47, 5.43, 9.57], [2.21, 8.59, 14.31], [12.79, 2.42, 13.93], [9.2, 8.83, 8.72], [11.24, 6.49, 7.21], [4.29, 6.69, 6.69], [6.85, 0.98, 5.99], [9.92, 4.53, 12.86], [13.5, 4.01, 5.41], [1.08, 3.11, 1.86], [10.59, 7.32, 0.58], [1.39, 12.06, 13.57], [11.65, 12.69, 3.43], [3.84, 11.98, 8.36], [6.68, 11.86, 1.84], [3.26, 10.97, 1.95], [0.77, 5.84, 8.34], [12.99, 11.84, 6.06], [0.9, 11.22, 8.12], [5.81, 12.95, 11.47], [4.45, 3.03, 0.76], [9.54, 0.62, 4.78], [6.01, 9.21, 6.97], [11.74, 6.09, 3.42], [9.5, 10.9, 1.26], [5.74, 3.57, 7.9], [5.77, 1.38, 13.25], [13.65, 13.79, 12.9], [1.19, 6.74, 11.69]], "Se": [[4.24, 3.19, 12.98], [1.34, 14.09, 12.33], [10.77, 11.45, 5.27], [11.25, 3.47, 4.85], [5.66, 4.91, 5.94], [3.84, 2.11, 7.84], [11.09, 1.56, 6.32], [0.14, 7.67, 13.58], [0.19, 7.64, 9.73], [2.7, 10.01, 9.04], [6.5, 1.86, 0.88], [0.86, 4.38, 11.7], [13.85, 13.05, 4.21], [8.19, 10.63, 3.23], [4.44, 4.96, 2.1], [10.12, 4.01, 10.55], [0.45, 2.23, 5.41], [2.09, 13.02, 7.12], [12.06, 0.11, 11.4], [13.04, 13.38, 7.89], [7.03, 1.53, 11.26], [8.2, 12.6, 0.19], [1.88, 12.73, 1.19], [11.35, 6.38, 13.1], [14.13, 5.71, 3.97], [5.94, 11.54, 7.38], [4.92, 13.77, 13.53], [7.96, 13.95, 11.24], [9.21, 5.76, 1.79], [4.73, 8.43, 5.11], [14.23, 4.12, 0.19], [10.46, 2.71, 14.29], [13.69, 11.45, 13.23], [7.84, 2.18, 4.18], [9.38, 9.14, 14.27], [9.22, 11.12, 9.33], [7.55, 2.07, 7.93], [2.1, 5.07, 2.75], [3.53, 7.19, 11.58], [6.18, 4.66, 9.95], [4.21, 13.71, 9.91], [13.79, 11.96, 9.6], [12.39, 7.93, 1.93], [2.76, 1.54, 1.43], [5.19, 10.4, 0.72], [6.16, 10.6, 11.51], [9.29, 5.13, 7.32], [14.31, 9.93, 6.5], [1.91, 6.36, 6.35], [14.27, 1.71, 3.25], [5.24, 7.68, 8.63], [13.2, 2.17, 11.57], [4.07, 11.8, 4.04], [8.5, 10.8, 11.52], [8.22, 13.61, 5.93], [2.73, 10.33, 12.71], [11.78, 11.41, 1.47], [4.46, 1.09, 5.81], [11.47, 8.16, 8.84], [1.92, 9.0, 2.03], [7.29, 6.12, 0.47], [8.22, 7.6, 10.52], [7.57, 4.78, 13.09], [10.44, 14.59, 2.73], [11.46, 7.71, 5.26], [1.86, 4.13, 9.56], [3.82, 6.87, 13.9], [8.29, 8.74, 6.51], [13.16, 4.84, 7.73], [5.32, 13.48, 2.95], [13.2, 0.33, 0.38]]}}, "density": {"method": "The volume that VASP's r²SCAN+rVV10 gave after the learned potential's quench.", "known_error": "It was about 4% under the measured density in 32 chalcogenide glasses and films.", "g_per_cm3": 4.12}, "thermal_conductivity": {"method": "Calculated by the harmonic theory of Allen and Feldman, in r²SCAN+rVV10 without spin, by our plane-wave PAW DFT code. That relaxed the cell's atoms again at its volume, to 0.003 eV/Å, and found its force constants by perturbation theory, at 300 eV and Γ. They were interpolated to 4×4×4 wavevectors, with the long-ranged forces of the Born charges. A mode's diffusivity sums its couplings to the others by the heat flux, and we gave that sum's delta function a Gaussian's standard deviation of 0.4 meV, which is four spacings of the lower half of the modes. The modes have Bose–Einstein statistics, and the structure is frozen at every temperature. Anharmonicity, the long free paths of sound waves, any electrons' heat and a film's interfaces are left out.", "known_error": "It usually reads low, and it failed its check on changes. For about 35 chalcogenide glasses and films at room temperature, it gave a median of about 0.75 of the measured value, and 0.6 to 1.15 for eight in ten. Most bulk selenides read about 0.7, as did Ge₂Sb₂Te₅, the best-measured film, while one laboratory's films and two Te-rich glasses mostly read high. It followed the changes among bulk Ge–Ga–Se glasses, but among like tellurides it did worse than assuming none. Other temperatures are unchecked, and many such glasses soften or crystallise below 600 K.", "cautions": ["Some of these results are doubtful; see the notes after them."], "at_300_k_w_per_m_k": 0.143, "along_x_y_and_z_at_300_k_w_per_m_k": [0.157, 0.135, 0.137], "by_temperature_w_per_m_k": {"100 K": 0.126, "150 K": 0.135, "200 K": 0.139, "250 K": 0.142, "300 K": 0.143, "400 K": 0.144, "500 K": 0.145, "600 K": 0.146}, "notes_on_the_results": {"cautions": ["In this cell, some interpolated modes away from Γ are imaginary, and are left out."]}}, "dielectric_response": {"method": "Perturbation theory in r²SCAN+rVV10 by our DFT code, on one shifted k-point, with the ions' part from the harmonic modes at Γ. One soft mode can dominate that part in a cell.", "known_error": "These weren't checked against measurements, and defect levels in a quenched cell's gap can inflate them. In 99 chalcogenide cells the electronic constant was a median 6% above that of a method in VASP, and the static one 9%. In this cell, the program warned that the k-points may be too few for this response.", "electronic_dielectric_constant": 6.1, "static_dielectric_constant": 8.24, "mean_born_charges_e": {"Ge": 2.29, "Se": -0.94}}, "run_times": ["r²SCAN+rVV10 relaxation, perturbation theory with a field and Allen–Feldman sums in our DFT code (100 atoms): 1,238 s on 16 vCPUs (AMD EPYC)."]}